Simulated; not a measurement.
{"formula": "AgReF6", "space_group": "R-3", "property": "band gap", "method": {"name": "HSE06, without phonons or spin–orbit coupling", "program": "dft", "known_error": "In our one test on a magnet of a 4d or 5d metal HSE06's gap was about 2 eV wider than the measured one, and in 44 magnetic insulators of 3d metals it missed by 0.7 eV on average."}, "notes": ["The least direct gap is taken within one spin.", "HSE06 with spin–orbit coupling isn't set up here for magnets.", "Spin–orbit coupling, which is left out, may change this gap.", "Coordinates of k are in the reciprocal axes of the conventional cell.", "The remaining notes are on the crystal's structure and ground state.", "The magnetic orders were compared without spin–orbit coupling, which is strong on Re, and can change which is lowest.", "r²SCAN can choose the wrong magnetic order, or give one to a crystal that really has none."], "caution": "The crystal's structure or ground state is in some doubt; see the notes after the results.", "values": {"band_gap_eV": 1.66, "gap_type": "indirect", "valence_top_at": "Γ", "conduction_bottom_at": "zone-boundary point k = (0.5, 0, 0.5)", "least_direct_gap_eV": 1.78, "least_direct_gap_at": "Γ", "band_gap_with_spin_orbit_eV": null}, "structure": {"cell": {"a": 5.222, "c": 15.674}, "sites": [["Ag", "3a", 0, 0, 0], ["Re", "3b", 0, 0, 0.5], ["F", "18f", 0.0172, 0.3023, 0.4289]], "relaxed_in": "r²SCAN", "starting_structure": "a calculated one, made by putting other elements into a structure from the Materials Project or the Crystallography Open Database and relaxing it with the learned potential PET-OMat"}, "ground_state": {"method": "r²SCAN", "program": "dft", "energy_above_hull_meV_per_atom": 0, "band_gap_eV": 0.21, "band_gap_with_spin_orbit_eV": 0.22, "magnetic_order": "ferromagnetic", "kind_of_order_is_decided_in_this_method": false}, "notes_on_the_results": {"notes": ["Both edges belong to the majority spin.", "The remaining notes are on the crystal's structure and ground state.", "The magnetic order is undecided, since the lowest states are too close to rank with confidence.", "A distortion to a lower symmetry strains the crystal by up to 2.5% and shifts atoms by up to 0.06 Å, which is averaged out in the structure that is given."]}, "run_times": {"this_property": ["HSE06 single point with band energies (8 atoms, 60 k-points, bands at 9 k-points, spin-polarised): 33 s on 16 vCPUs (AMD EPYC)."]}}